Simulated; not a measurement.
{"material": "P6/mmm TaB₂(10-11) on P2₁3 CoSi(110)", "family": "joints between two conductors", "design": {"substrate": "CoSi", "film": "TaB2", "fit": 1}, "method": "One abrupt interface between two stoichiometric slabs in vacuum, at 0 K, with the film strained to the substrate. Indices are on the axes of each space group's standard setting. Each crystal was relaxed beforehand in r²SCAN+rVV10 in VASP. The learned potential PET-MAD ranked its faces and endings, and with D3 chose the arrangement, and but for magnetic metals and some other magnets set the film's thinning and inner displacements and each slab's far face, which DFT holds as they are. r²SCAN+rVV10 in our DFT code (PAW, 480 eV, dipole correction) relaxed up to 6 Å on each side of the interface, and the same atoms of each slab alone, for up to three pairs of endings. The values are those of the pair with the highest work of separation less the cost of its two cuts, which is the potential's less what the bare slabs gain in DFT.", "check_against_measurements": {"summary": "The works were compared with published values for 30 pairs. The 6 pairs of solid elements, whose values rest on estimated surface energies, were 0.27 J/m² off (root mean square), but the 24 of a metal on a carbide, nitride or boride, mostly measured as liquid drops and then raised by 28% (the median by which the solid metals' calculated surface energies exceed their liquids' measured surface tensions), were 1.3 J/m² too high on average, and their differences hardly beat predicting none (1.15 against 1.26 J/m²). The work functions of 41 faces, nearly all of elements, were 0.31 eV off, and 0.11 eV too low on average. Works between other compounds, and the distance, are unchecked. About a fifth of the library was added after this comparison: most of its magnets, ordered alloys and semimetals, every crystal of over 24 atoms, and those with Pr, Nd or a noble gas.", "properties": {"work of separation": {"bar": "missed, with an error in a change of 1.18 J/m², against a bar of 0.45 and 1.44 for predicting no change", "least_change_taken_as_resolved": "1.45 J/m²"}, "contact potential": {"bar": "missed, with an error in a change of 0.41 eV, against a bar of 0.30 and 0.82 for predicting no change", "least_change_taken_as_resolved": "0.45 eV"}}}, "warnings": ["Nothing tests whether the two crystals would react, or whether this interface could be grown. Other faces, endings or oxygen contents can give very different values."], "substrate": {"formula": "CoSi", "space_group": "P2_13", "lattice_lengths_A": [4.376, 4.376, 4.376], "face": "(110)", "cells_in_the_ending": 1, "outer_planes_before_relaxing": "Si, CoSi at 0.6 Å, Co₂ at 1.4 Å, CoSi at 2.1 Å", "bare_work_function_eV": 5.1}, "film": {"formula": "TaB2", "space_group": "P6/mmm", "lattice_lengths_A": [3.082, 3.082, 3.31], "face": "(10-11)", "cells_in_the_ending": 1, "outer_planes_before_relaxing": "B, Ta at 0.3 Å, B at 0.7 Å, B at 2.1 Å", "note": "The lattice lengths are the unstrained crystal's, and the bare levels the strained film's.", "bare_work_function_eV": 4.53}, "fit": "4 cells of TaB₂(10-11) on 2 of CoSi(110), with [1-210] along [1-10], in 54.2 Å² and 136 atoms; the film is strained by +2.9% and +0.4% in the plane and −0.2% along its normal", "values": {"work_of_separation_J_per_m2": 2.59, "shortest_distance_across_A": 1.98, "contact_potential_eV": -0.57}, "standard_errors": {}, "definitions": {"work_of_separation_J_per_m2": "The energy to part the interface into two relaxed slabs, with the film still strained.", "shortest_distance_across_A": "The shortest distance between an atom of the substrate and one of the film.", "contact_potential_eV": "The film's work function less the substrate's, on the bare faces that join."}, "search": ["the learned potential PET-MAD, with D3's dispersion, relaxed 32 placings, and has a work of separation of 3.06 J/m² for this one", "CoSi ends, before relaxing and in one cell of its face, in Si, CoSi at 0.6 Å, Co₂ at 1.4 Å, CoSi at 2.1 Å", "TaB₂ ends, before relaxing and in one cell of its face, in B, Ta at 0.3 Å, B at 0.7 Å, B at 2.1 Å"], "other_endings": [], "bonding": "shortest distance across 1.98 Å (B–Si, the film's atom first); contacts within 1.17 times their covalent radii and 0.7 Å of both atoms' shortest: B–Si 5.5 per nm² at 1.98–2.17 Å, B–Co 5.5 per nm² at 2.15–2.34 Å, Ta–Si 9.2 per nm² at 2.55–2.90 Å, Ta–Co 5.5 per nm² at 2.60–3.08 Å", "structure": {"cell_A": [[0.0, 6.188, 0.0], [-8.752, 0.0, 0.0], [0.0, 0.0, 38.4]], "symbols": "Si Co Si Co Co Co Si Si Si Co Si Co Co Co Si Si Si Co Si Co Co Co Si Si Si Co Si Co Co Co Si Si Si Co Si Co Co Co Si Si Si Co Si Co Co Co Si Si Si Co Si Co Co Co Si Si Si Co Si Co Co Co Si Si B Ta B B Ta B B Ta B B Ta B B Ta B B Ta B B Ta B B Ta B B Ta B B Ta B B Ta B B Ta B B Ta B B Ta B B Ta B B Ta B B Ta B B Ta B B Ta B B Ta B B Ta B B Ta B B Ta B B Ta B", "substrate_atoms": 64, "positions_from_the_learned_potential_A": [[-1.73, 6.06, 7.13], [-3.89, 5.53, 7.71], [-2.64, 3.65, 7.69], [-0.49, 3.16, 8.35], [-2.63, 1.53, 8.52], [-1.72, 5.31, 9.27], [-0.4, 1.01, 9.03], [-3.97, 4.65, 9.78], [-1.78, 3.07, 10.14], [-3.91, 2.43, 10.74], [-2.6, 0.59, 10.71], [-0.47, 0.0, 11.39], [-2.65, 4.64, 11.64], [-1.72, 2.2, 12.27], [-0.41, 4.06, 12.26], [-3.97, 1.55, 12.84], [-1.78, 0.0, 13.23], [-3.9, 5.53, 13.79], [-2.59, 3.67, 13.81], [-0.46, 3.09, 14.47], [-2.65, 1.54, 14.69], [-1.73, 5.27, 15.35], [-0.41, 0.95, 15.36], [-3.94, 4.66, 15.91], [-1.76, 3.08, 16.35], [-3.93, 2.5, 16.78], [-2.61, 0.5, 16.9], [-0.47, 6.13, 17.55], [-2.6, 4.59, 17.89], [-1.8, 2.02, 18.4], [-0.42, 4.03, 18.45], [-4.08, 1.51, 18.69], [-6.1, 6.06, 7.13], [-8.27, 5.53, 7.71], [-7.01, 3.65, 7.69], [-4.86, 3.16, 8.35], [-7.01, 1.53, 8.52], [-6.1, 5.31, 9.27], [-4.78, 1.01, 9.03], [-8.34, 4.65, 9.78], [-6.16, 3.07, 10.14], [-8.29, 2.43, 10.74], [-6.97, 0.59, 10.71], [-4.84, 0.0, 11.39], [-7.03, 4.64, 11.64], [-6.1, 2.2, 12.27], [-4.79, 4.06, 12.26], [-8.34, 1.55, 12.84], [-6.15, 0.0, 13.23], [-8.3, 5.53, 13.81], [-6.98, 3.67, 13.81], [-4.84, 3.1, 14.44], [-7.04, 1.55, 14.7], [-6.13, 5.3, 15.31], [-4.8, 0.97, 15.29], [-8.33, 4.66, 15.95], [-6.18, 3.14, 16.3], [-8.3, 2.43, 16.87], [-6.99, 0.58, 16.94], [-4.85, 6.18, 17.36], [-7.02, 4.67, 17.77], [-6.21, 2.35, 18.49], [-4.73, 4.14, 18.32], [-8.33, 1.41, 18.93], [-7.99, 5.88, 31.27], [-1.06, 4.33, 30.87], [-7.33, 4.33, 30.92], [-6.19, 4.33, 29.24], [-8.06, 5.87, 28.89], [-5.58, 5.88, 28.56], [-0.03, 4.33, 27.18], [-6.31, 4.33, 26.84], [-8.22, 5.87, 26.49], [-7.07, 5.87, 25.11], [-0.23, 4.33, 24.77], [-6.5, 4.32, 24.43], [-0.99, 5.87, 23.01], [-7.25, 5.86, 22.74], [-0.39, 4.35, 22.34], [-8.01, 4.33, 20.87], [-1.15, 5.86, 20.54], [-7.4, 5.86, 20.33], [-3.61, 1.23, 31.27], [-5.44, 5.88, 30.87], [-2.95, 5.88, 30.92], [-1.81, 5.88, 29.24], [-3.68, 1.23, 28.89], [-1.21, 1.23, 28.56], [-4.41, 5.87, 27.18], [-1.93, 5.87, 26.84], [-3.84, 1.23, 26.49], [-2.69, 1.23, 25.11], [-4.6, 5.87, 24.77], [-2.13, 5.88, 24.41], [-5.34, 1.23, 23.07], [-2.88, 1.23, 22.69], [-4.75, 5.86, 22.38], [-3.64, 5.88, 20.9], [-5.53, 1.19, 20.76], [-3.0, 1.29, 20.32], [-7.99, 2.78, 31.27], [-1.06, 1.23, 30.87], [-7.33, 1.23, 30.92], [-6.19, 1.23, 29.24], [-8.06, 2.78, 28.89], [-5.58, 2.78, 28.56], [-0.03, 1.23, 27.18], [-6.31, 1.23, 26.84], [-8.22, 2.78, 26.49], [-7.07, 2.78, 25.11], [-0.23, 1.23, 24.77], [-6.5, 1.24, 24.43], [-0.98, 2.79, 23.06], [-7.28, 2.78, 22.7], [-0.41, 1.22, 22.35], [-7.99, 1.2, 21.01], [-1.11, 2.82, 20.74], [-7.37, 2.76, 20.26], [-3.61, 4.33, 31.27], [-5.44, 2.78, 30.87], [-2.95, 2.78, 30.92], [-1.81, 2.78, 29.24], [-3.68, 4.33, 28.89], [-1.21, 4.33, 28.56], [-4.41, 2.78, 27.18], [-1.93, 2.78, 26.84], [-3.84, 4.33, 26.49], [-2.69, 4.33, 25.11], [-4.59, 2.78, 24.77], [-2.13, 2.78, 24.42], [-5.35, 4.32, 23.06], [-2.86, 4.34, 22.68], [-4.77, 2.78, 22.37], [-3.62, 2.82, 20.96], [-5.58, 4.32, 20.71], [-3.18, 4.36, 20.11]], "relaxed_positions_A": [[-1.73, 6.06, 7.13], [-3.89, 5.53, 7.71], [-2.64, 3.65, 7.69], [-0.49, 3.16, 8.35], [-2.63, 1.53, 8.52], [-1.72, 5.31, 9.27], [-0.4, 1.01, 9.03], [-3.97, 4.65, 9.78], [-1.78, 3.07, 10.14], [-3.91, 2.43, 10.74], [-2.6, 0.59, 10.71], [-0.47, 0.0, 11.39], [-2.65, 4.64, 11.64], [-1.72, 2.2, 12.27], [-0.41, 4.06, 12.26], [-3.97, 1.55, 12.84], [-1.78, 0.0, 13.23], [-3.91, 5.54, 13.8], [-2.6, 3.67, 13.82], [-0.47, 3.09, 14.48], [-2.65, 1.54, 14.71], [-1.73, 5.27, 15.37], [-0.42, 0.95, 15.38], [-3.95, 4.66, 15.93], [-1.79, 3.08, 16.36], [-3.95, 2.49, 16.82], [-2.61, 0.5, 16.93], [-0.47, 6.13, 17.6], [-2.64, 4.59, 17.91], [-1.78, 2.02, 18.45], [-0.46, 4.02, 18.46], [-4.07, 1.49, 18.72], [-6.1, 6.06, 7.13], [-8.27, 5.53, 7.71], [-7.01, 3.65, 7.69], [-4.86, 3.16, 8.35], [-7.01, 1.53, 8.52], [-6.1, 5.31, 9.27], [-4.78, 1.01, 9.03], [-8.34, 4.65, 9.78], [-6.16, 3.07, 10.14], [-8.29, 2.43, 10.74], [-6.97, 0.59, 10.71], [-4.84, 0.0, 11.39], [-7.03, 4.64, 11.64], [-6.1, 2.2, 12.27], [-4.79, 4.06, 12.26], [-8.34, 1.55, 12.84], [-6.15, 0.0, 13.23], [-8.3, 5.54, 13.82], [-6.99, 3.67, 13.82], [-4.84, 3.1, 14.44], [-7.05, 1.55, 14.72], [-6.13, 5.3, 15.33], [-4.8, 0.97, 15.31], [-8.34, 4.66, 15.95], [-6.19, 3.12, 16.31], [-8.32, 2.45, 16.9], [-7.0, 0.57, 16.96], [-4.87, 6.18, 17.4], [-7.04, 4.65, 17.78], [-6.19, 2.34, 18.53], [-4.77, 4.15, 18.33], [-8.34, 1.46, 18.95], [-7.98, 5.88, 31.33], [-1.05, 4.33, 30.94], [-7.32, 4.33, 30.99], [-6.18, 4.33, 29.31], [-8.05, 5.88, 28.95], [-5.57, 5.88, 28.63], [-0.03, 4.33, 27.25], [-6.3, 4.33, 26.9], [-8.21, 5.88, 26.56], [-7.06, 5.88, 25.18], [-0.21, 4.33, 24.84], [-6.48, 4.32, 24.5], [-0.95, 5.88, 23.08], [-7.21, 5.87, 22.83], [-0.36, 4.35, 22.4], [-7.95, 4.33, 20.93], [-1.12, 5.86, 20.6], [-7.33, 5.86, 20.42], [-3.6, 1.24, 31.33], [-5.43, 5.88, 30.94], [-2.95, 5.88, 30.99], [-1.8, 5.88, 29.31], [-3.67, 1.24, 28.95], [-1.2, 1.24, 28.63], [-4.4, 5.88, 27.25], [-1.93, 5.88, 26.9], [-3.83, 1.24, 26.56], [-2.69, 1.24, 25.18], [-4.57, 5.88, 24.86], [-2.11, 5.88, 24.48], [-5.31, 1.24, 23.14], [-2.86, 1.23, 22.74], [-4.72, 5.87, 22.44], [-3.58, 5.88, 20.96], [-5.47, 1.2, 20.83], [-2.96, 1.31, 20.35], [-7.98, 2.79, 31.33], [-1.05, 1.24, 30.94], [-7.32, 1.24, 30.99], [-6.18, 1.24, 29.31], [-8.05, 2.78, 28.95], [-5.57, 2.79, 28.63], [-0.03, 1.24, 27.25], [-6.3, 1.24, 26.9], [-8.21, 2.79, 26.56], [-7.06, 2.79, 25.18], [-0.2, 1.23, 24.84], [-6.48, 1.25, 24.5], [-0.93, 2.79, 23.13], [-7.24, 2.79, 22.78], [-0.37, 1.23, 22.41], [-7.94, 1.2, 21.06], [-1.06, 2.82, 20.81], [-7.33, 2.74, 20.31], [-3.6, 4.33, 31.33], [-5.43, 2.79, 30.94], [-2.95, 2.79, 30.99], [-1.8, 2.79, 29.31], [-3.67, 4.33, 28.95], [-1.2, 4.33, 28.63], [-4.4, 2.79, 27.25], [-1.93, 2.79, 26.9], [-3.83, 4.33, 26.56], [-2.69, 4.33, 25.18], [-4.55, 2.79, 24.85], [-2.11, 2.79, 24.48], [-5.31, 4.33, 23.14], [-2.85, 4.36, 22.76], [-4.74, 2.79, 22.42], [-3.56, 2.85, 21.03], [-5.52, 4.33, 20.79], [-3.13, 4.38, 20.16]], "largest_force_eV_per_A": 0.022}, "run_times": ["structure search with the learned potential PET-MAD and D3 (136 atoms): 311 s on 16 vCPUs (AMD EPYC).", "r²SCAN+rVV10 relaxation of a slab in our DFT code, 3 runs (64 to 136 atoms): 59 to 258 s each on 16 vCPUs (AMD EPYC, Intel Xeon).", "r²SCAN+rVV10 single point of a slab in our DFT code, 3 runs (64 to 136 atoms): 40 to 254 s each on 16 vCPUs (AMD EPYC, Intel Xeon)."]}